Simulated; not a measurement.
{"formula": "TiCoRuAl", "space_group": "F-43m", "property": "second-order optical susceptibility", "method": {"name": "r²SCAN perturbation theory to third order, for the electrons at low frequency with the ions held", "program": "The DFT code, with our own scripts for the figures over directions", "known_error": "The error of these figures isn't known, since our tests against measurement counted no such run."}, "notes": ["The response has local fields but no excitons, and keeps r²SCAN's own gap, which is about 0.2 eV on its k-mesh, though a mesh can miss the band edges.", "A direction in square brackets is a lattice vector's.", "The remaining notes are on the crystal's structure and ground state.", "In an intermetallic compound, boride, carbide or silicide of a transition metal, the gap in r²SCAN can be too wide as well as too narrow."], "caution": "Some of these results are doubtful; see the notes after them.", "values": {"powder_d_pm_per_V": null, "largest_d_with_pump_and_harmonic_polarised_alike_pm_per_V": null}, "structure": {"cell": {"a": 5.917}, "sites": [["Ti", "4a", 0, 0, 0], ["Co", "4c", 0.25, 0.25, 0.25], ["Ru", "4d", 0.75, 0.75, 0.75], ["Al", "4b", 0.5, 0.5, 0.5]], "relaxed_in": "r²SCAN", "starting_structure": "a calculated one, made by putting other elements into a structure from the Materials Project or the Crystallography Open Database and relaxing it with the learned potential PET-OMat"}, "ground_state": {"method": "r²SCAN", "program": "dft", "energy_above_hull_meV_per_atom": 0, "magnetic_order": "none"}, "notes_on_the_results": {"notes": ["This run failed a check, so its figures are only in these notes, as calculated, and aren't given as values. In r²SCAN the gap is only 0.15 eV, under our limit of 0.3 eV, below which a response of third order may be far off. In r²SCAN the least direct gap is only 0.16 eV, under our limit of 0.7 eV, below which a response of third order depends strongly on the gap, and may not be converged.", "d = χ⁽²⁾/2 in pm/V, with x, y and z along a, b and c: d₁₄ = +2023, and symmetry gives the rest.", "Kurtz and Perry's root mean square over orientations, as for a powder, is 1710 pm/V. With the pump and its harmonic polarised alike, d reaches 2337 pm/V, along [111].", "The electrons' refractive index at low frequency is 7.201. Miller's ratio, the powder's d over the cube of the mean susceptibility of 50.9, is 0.013 pm/V. The run bounds its own numerical error at 0.70 pm/V in an entry of d."]}, "run_times": {"this_property": ["r²SCAN DFPT Raman tensors and χ⁽²⁾ with their ground state (4 atoms, 6×6×6 k-mesh, 27×27×27 k-mesh for the density and further k-points of its own for the field's response): 3.8 min on 16 vCPUs (AMD EPYC)."]}}